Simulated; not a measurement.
{"formula": "Ca2LaUS6", "space_group": "R3", "property": "effective masses", "method": {"name": "r²SCAN+rVV10 without spin–orbit coupling or phonons, as the bare bands' conductivity masses, averaged over each edge's carriers at 300 K", "program": "The DFT code and BoltzTraP2 26.3.1"}, "notes": ["A carrier's mass is the harmonic mean over directions.", "The distance to the next band is the least at one k-point, among the states within 0.1 eV of the edge.", "The moments are held in their order, which a real crystal may have lost at 300 K. Another order, even of nearly the same energy, can halve or double a heavy mass.", "Values are capped at 50 mₑ. A heavier mass is only rough, and the interpolation's noise can make it far too light.", "In reality an actinide's 5f bands are much changed by spin–orbit coupling and by correlation, which are left out, so the figures for any edge that is made of them are only a rough guide.", "The remaining notes are on the crystal's structure and ground state.", "A partly filled 5f shell has several states in r²SCAN, and a calculation can end in one that is up to 0.1 eV per atom above the lowest, with another gap and another ranking of the magnetic orders.", "The ground state's moments on uranium are the spins alone, without the orbital moments that spin–orbit coupling brings. The real moments on uranium, and their order, may be quite different, or they may vanish.", "r²SCAN puts the filled 5f levels of uranium too high and the empty ones too low, so the real gap may be much wider than r²SCAN's.", "With spin–orbit coupling a gap in r²SCAN+rVV10 is usually too narrow, so it needn't be nearer the real one than the gap without.", "r²SCAN+rVV10 can choose the wrong magnetic order, or give one to a crystal that really has none."], "caution": "Some of these results are doubtful; see the notes after them.", "values": {"electron_mass_mₑ": 15, "electron_masses_by_direction_mₑ": {"in the ab plane": 10, "along c": "over 50"}, "electron_density_of_states_mass_mₑ": 17, "effective_density_of_conduction_states_at_300_K_per_cm3": 1.7e+21, "distance_to_the_next_conduction_band_of_its_spin_eV": 0.01, "hole_mass_mₑ": "over 50", "hole_masses_by_direction_mₑ": {"in the ab plane": "over 50", "along c": "over 50"}, "hole_density_of_states_mass_mₑ": 27, "effective_density_of_valence_states_at_300_K_per_cm3": 3.6e+21, "distance_to_the_next_valence_band_of_its_spin_eV": 0.54}, "structure": {"cell": {"a": 7.034, "c": 18.548}, "sites": [["Ca", "3a", 0, 0, 0], ["Ca", "3a", 0, 0, 0.4904], ["La", "3a", 0, 0, 0.2047], ["U", "3a", 0, 0, 0.6938], ["S", "9b", 0.0388, 0.3384, 0.7666], ["S", "9b", 0.0439, 0.6613, 0.2695]], "relaxed_in": "r²SCAN+rVV10", "starting_structure": "a calculated one from the Alexandria database"}, "ground_state": {"method": "r²SCAN+rVV10", "program": "dft", "energy_above_hull_meV_per_atom": 104, "magnetic_order": "antiferromagnetic"}, "notes_on_the_results": {"notes": ["Electrons: 10.4 mₑ in the ab plane and 140 along c, with a harmonic mean of 15.1. Their density-of-states mass, with all bands and valleys, is 16.8 mₑ. At the edge's own wavevector, the next band of its spin lies 0.09 eV higher. Among the states within 0.1 eV of the edge, that vertical distance falls to about 0.01 eV.", "Holes: 4500 mₑ in the ab plane and 13000 along c, with a harmonic mean of 5800. Their density-of-states mass, with all bands and valleys, is 27.2 mₑ. At the edge's own wavevector, the next band of its spin lies 0.56 eV lower. Among the states within 0.1 eV of the edge, that vertical distance falls to about 0.54 eV.", "The gap of these bands, 1.47 eV, is well under HSE06's, 2.82, so their edges may be other states than the real ones, or have other shapes.", "The magnetic cell is twice as large as the crystal's primitive cell. That folds the bands, so the next band can be the same one, brought from another wavevector.", "The remaining notes are on the crystal's structure and ground state.", "The spins lie 7.0 Å or more apart and hardly couple, so they would be paramagnetic at all but the lowest temperatures."], "on_the_method": {"known_error": "We have no test on magnets or on bands as narrow as its electrons' and holes', whose masses depend strongly on the functional, and whose real carriers often hop as small polarons."}}, "run_times": {"this_property": ["r²SCAN+rVV10 single point with band energies, 5 runs (20 atoms, 81 k-points, spin-polarised): from 14 s (bands at 2 k-points) to 6.7 min (bands at 320 k-points) on 16 vCPUs (Intel Xeon), summing to 13 min.", "BoltzTraP2, band interpolation and Boltzmann transport (20 atoms, 20 bands, 137 irreducible k-points): 7 s on 4 vCPUs (AMD EPYC).", "Together these used 3.5 vCPU-hours."]}}